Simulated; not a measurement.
{"formula": "Sr2LaPd9", "space_group": "P6_3/mmc", "property": "optical response and colour of a metal", "method": {"name": "r²SCAN", "program": "dft", "known_error": "In our tests on 21 metals, its reflectance near 633 nm missed the measured one by 4 percentage points in the median, but by 19 to 28 in copper, TiN and AuAl₂, and in an earlier test by 38 in VN."}, "notes": ["The spectrum is that of independent particles, without local fields or spin–orbit coupling. The free electrons' damping isn't calculated, but taken as 0.1 eV. The transitions between bands are smeared by 0.1 eV, and their lifetimes, which would smooth peaks and dips, are left out.", "A reflectance is a flat surface's at normal incidence, and the colour is that of its mirror reflection in daylight. They and ε are means over polarisations. The film is free-standing and has that mean ε, and the sunlight is AM1.5G. The sphere is far smaller than the wavelength, and a value for a range is a mean over photon energy.", "r²SCAN misplaces the f levels of La, so the transitions from or to them are unreliable.", "The lowest plasmon is taken as the first energy at which ε₁ rises through zero with an ε₂ under 2, or under 5 if that zero is sharp. The strongest peak of energy loss can lie far higher. Over 8 eV ε₁ often grazes zero, so the plasmon can be many eV wide, and another zero could have counted. Its energy hasn't been tested against measurement."], "values": {"unscreened_plasma_energy_of_free_electrons_eV": 2.69, "least_unscreened_plasma_energy_over_polarisations_eV": 2.62, "polarisation_of_plasmon_and_onset": "none, as they are those of the mean ε", "lowest_plasmon_eV": 8.7, "interband_onset_eV": null, "reflectance_percent": {"450 nm": 53, "550 nm": 55, "633 nm": 56, "650 nm": 57}, "permittivity_at_633_nm": {"ε1": -1.9, "ε2": 21}, "interband_ε2": {"0.5 eV": 49, "0.75 eV": 30, "1 eV": 33, "1.25 eV": 29, "1.5 eV": 27, "2 eV": 20, "3 eV": 12, "5 eV": 6.4}, "plasmonic_quality_−ε1/ε2_at_633_nm": 0.09, "colour_CIELAB": {"L*": 79, "a*": 1, "b*": 2, "C*": 2}, "sunlight_absorbed_by_an_opaque_piece_percent": 43, "daylight_through_a_10_nm_film_percent": 24, "width_of_hyperbolic_range_eV": 0.0, "absorption_of_a_small_sphere_in_water_um2_per_um3": {"400 to 700 nm": 17, "700 to 1350 nm": 4.9}, "mean_interband_ε2_from_800_to_2500_nm": 32}, "structure": {"cell": {"a": 5.424, "c": 18.131}, "sites": [["Sr", "4f", "1/3", "2/3", 0.0393], ["La", "2c", "1/3", "2/3", 0.25], ["Pd", "2a", 0, 0, 0], ["Pd", "2b", 0, 0, 0.25], ["Pd", "2d", "1/3", "2/3", 0.75], ["Pd", "12k", 0.1673, 0.3346, 0.6258]], "relaxed_in": "r²SCAN", "starting_structure": "a calculated one from the Alexandria database"}, "ground_state": {"method": "r²SCAN", "program": "dft", "energy_above_hull_meV_per_atom": 4, "magnetic_order": "none"}, "notes_on_the_results": {"notes": ["The free electrons' plasma energy is 2.69 eV (2.7 across c and 2.6 along c). The mean ε₁ first rises through zero at 0.72 eV, but with an ε₂ of 33 that is too damped to count as a plasmon. The lowest zero that is sharp, or has little loss, is the plasmon at 8.70 eV.", "The mean ε₂ of the transitions between bands is already over 1 at 0.3 eV, the lowest energy that is looked at, so no onset is given. A clear window, in which it stays under 1 just above the plasmon, is looked for only where the plasmon lies under 5 eV.", "At 633 nm, by axis, ε is 1.6 + 20i across c and −9.0 + 21i along c. Depending on the polarisation, it reflects 53% across c and 64% along c, a contrast of 11 points.", "The absorption of a small sphere of it in water has no strong, clear peak between 0.5 and 5 eV, but rises to 81 μm² per μm³ by 5 eV. The sphere's plasmon needs ε₁ near −3.5 and a small ε₂.", "From 1.62 eV to 2.09 eV, ε₁ is negative for one polarisation and positive for another, and that is the widest of several such stretches. But to count as hyperbolic it has to be larger in size than ε₂ in both, and no such range is 0.05 eV wide. Within that stretch it comes nearest at 1.68 eV, where ε is 2.8 + 23i across c and −5.5 + 38i along c."]}, "run_times": {"this_property": ["r²SCAN single point with independent-particle optics (24 atoms, 192 k-points, 461 bands, k·p interpolation between the k-points): 3.1 min on 16 vCPUs (Intel Xeon)."]}}